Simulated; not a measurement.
{"material": "P in Ti", "family": "solutes and basal stacking faults in ruthenium and titanium", "design": {"metal": "Ti", "solute": "P"}, "subject": "A solute's effect on the basal stacking fault I₂ of an hcp metal", "method": "The DFT code: r²SCAN with PAW at 420 eV and Gaussian smearing of 0.2 eV, extrapolated to none. Periodic stacks of six basal layers of four atoms, with and without the intrinsic fault I₂, have their atoms relaxed in a fixed cell, on a mesh of 17×17×6 k-points in Ru and 15×15×6 in Ti. A solute's volume comes from the stress in a crystal of 96 atoms, which the learned potential PET-OMat (for Ru) or PET-MAD (for Ti) relaxes first. V, Cr, Mn, Fe and Co are given a starting spin. If that potential finds that a rattle lowers any stack with the solute, all four start from its rattled minima, on a coarser mesh.", "check_against_measurements": {"summary": "No measured slope was found for any hcp metal, so the checks are on others. Five solutes' slopes in Cu and Ag were off by 60% of their size, and the ratio between two pure fcc metals' faults by about 30%. A sixth slope, of Mg in Al (Kritzinger 1967), whose measured change is within its own error, was missed by 36 mJ/m² for each at.%. The one hcp metal with a measured fault, Co, came out with the wrong sign (−75 mJ/m², against 27, Korner 1983), and so isn't offered.", "properties": {"slope of the stacking-fault energy": {"bar": "unchecked", "least_change_taken_as_resolved": "20 mJ/m² per at.%"}}}, "limits": "All is at 0 K. The solute takes the place of a metal atom and lies at random, so it doesn't gather at the fault, and whether it would dissolve or precipitate isn't tested. Each solute has six images of itself two bond lengths away in its layer, with their spins parallel, and the slope is that between 0 and 4.2 at.%. A solute with spin starts from one state in each cell, and no lower one is sought.", "values": [{"property": "volume that one dissolved atom adds", "value": -9.82, "unit": "Å³"}, {"property": "stacking-fault energy of the pure metal", "value": 349.498, "unit": "mJ/m²"}, {"property": "slope of the stacking-fault energy", "value": -33.573, "unit": "mJ/m² per at.%"}], "report": "Ti is hcp here, with a = 2.935 Å, c = 4.637 Å and a bulk modulus of 118 GPa.\nIn the grain, P (in place of one Ti, 12 neighbours at 2.78–2.86 Å and the next at 4.17) changes the volume by -9.82 Å³, or -57% of one Ti atom's. The learned potential PET-MAD relaxed that cell, and r²SCAN relaxed it further.\nAnother site there (interstitial, 6 neighbours at 2.29–2.36 Å and the next at 3.37) is 0.63 eV higher.\nAt 0 K, the intrinsic stacking fault of pure Ti costs 349.5 mJ/m². With P as a quarter of the first, second or third layer from the fault, it costs 127.5, 186.0 or 315.4. Their mean, 209.6, stands for a random solution of 4.2 at.%, at that solution's own volume, so each at.% changes the fault's energy by -33.57 mJ/m².", "cells": [{"cell": "clean grain", "k_mesh": [5, 5, 4], "energy_eV": -240419.26746947475, "stress_GPa": [[-0.0823, -0.0, 0.0], [-0.0, -0.0823, 0.0], [0.0, 0.0, -0.0944]], "total_site_moment_bohr_magnetons": 0.0, "start_made_by": "the ideal lattice", "start_angstrom": {"symbols": ["Ti", "Ti", "Ti", "Ti", "Ti", "Ti", "Ti", "Ti", "Ti", "Ti", "Ti", "Ti", "Ti", "Ti", "Ti", "Ti", "Ti", "Ti", "Ti", "Ti", "Ti", "Ti", "Ti", "Ti", "Ti", "Ti", "Ti", "Ti", "Ti", "Ti", "Ti", "Ti", "Ti", "Ti", "Ti", "Ti", "Ti", "Ti", "Ti", "Ti", "Ti", "Ti", "Ti", "Ti", "Ti", "Ti", "Ti", "Ti", "Ti", "Ti", "Ti", "Ti", "Ti", "Ti", "Ti", "Ti", "Ti", "Ti", "Ti", "Ti", "Ti", "Ti", "Ti", "Ti", "Ti", "Ti", "Ti", "Ti", "Ti", "Ti", "Ti", "Ti", "Ti", "Ti", "Ti", "Ti", "Ti", "Ti", "Ti", "Ti", "Ti", "Ti", "Ti", "Ti", "Ti", "Ti", "Ti", "Ti", "Ti", "Ti", "Ti", "Ti", "Ti", "Ti", "Ti", "Ti"], "cell": [[11.7404, 0.0, 0.0], [-5.8702, 10.167485, 0.0], [0.0, 0.0, 13.9107]], "positions": [[0.0, 0.0, 0.0], [0.0, 1.694581, 2.31845], [0.0, 0.0, 4.6369], [0.0, 1.694581, 6.95535], [0.0, 0.0, 9.2738], [0.0, 1.694581, 11.59225], [-1.46755, 2.541871, 0.0], [-1.46755, 4.236452, 2.31845], [-1.46755, 2.541871, 4.6369], [-1.46755, 4.236452, 6.95535], [-1.46755, 2.541871, 9.2738], [-1.46755, 4.236452, 11.59225], [-2.9351, 5.083742, 0.0], [-2.9351, 6.778323, 2.31845], [-2.9351, 5.083742, 4.6369], [-2.9351, 6.778323, 6.95535], [-2.9351, 5.083742, 9.2738], [-2.9351, 6.778323, 11.59225], [-4.40265, 7.625613, 0.0], [-4.40265, 9.320194, 2.31845], [-4.40265, 7.625613, 4.6369], [-4.40265, 9.320194, 6.95535], [-4.40265, 7.625613, 9.2738], [-4.40265, 9.320194, 11.59225], [2.9351, 0.0, 0.0], [2.9351, 1.694581, 2.31845], [2.9351, 0.0, 4.6369], [2.9351, 1.694581, 6.95535], [2.9351, 0.0, 9.2738], [2.9351, 1.694581, 11.59225], [1.46755, 2.541871, 0.0], [1.46755, 4.236452, 2.31845], [1.46755, 2.541871, 4.6369], [1.46755, 4.236452, 6.95535], [1.46755, 2.541871, 9.2738], [1.46755, 4.236452, 11.59225], [0.0, 5.083742, 0.0], [0.0, 6.778323, 2.31845], [0.0, 5.083742, 4.6369], [0.0, 6.778323, 6.95535], [0.0, 5.083742, 9.2738], [0.0, 6.778323, 11.59225], [-1.46755, 7.625613, 0.0], [-1.46755, 9.320194, 2.31845], [-1.46755, 7.625613, 4.6369], [-1.46755, 9.320194, 6.95535], [-1.46755, 7.625613, 9.2738], [-1.46755, 9.320194, 11.59225], [5.8702, 0.0, 0.0], [5.8702, 1.694581, 2.31845], [5.8702, 0.0, 4.6369], [5.8702, 1.694581, 6.95535], [5.8702, 0.0, 9.2738], [5.8702, 1.694581, 11.59225], [4.40265, 2.541871, 0.0], [4.40265, 4.236452, 2.31845], [4.40265, 2.541871, 4.6369], [4.40265, 4.236452, 6.95535], [4.40265, 2.541871, 9.2738], [4.40265, 4.236452, 11.59225], [2.9351, 5.083742, 0.0], [2.9351, 6.778323, 2.31845], [2.9351, 5.083742, 4.6369], [2.9351, 6.778323, 6.95535], [2.9351, 5.083742, 9.2738], [2.9351, 6.778323, 11.59225], [1.46755, 7.625613, 0.0], [1.46755, 9.320194, 2.31845], [1.46755, 7.625613, 4.6369], [1.46755, 9.320194, 6.95535], [1.46755, 7.625613, 9.2738], [1.46755, 9.320194, 11.59225], [8.8053, 0.0, 0.0], [8.8053, 1.694581, 2.31845], [8.8053, 0.0, 4.6369], [8.8053, 1.694581, 6.95535], [8.8053, 0.0, 9.2738], [8.8053, 1.694581, 11.59225], [7.33775, 2.541871, 0.0], [7.33775, 4.236452, 2.31845], [7.33775, 2.541871, 4.6369], [7.33775, 4.236452, 6.95535], [7.33775, 2.541871, 9.2738], [7.33775, 4.236452, 11.59225], [5.8702, 5.083742, 0.0], [5.8702, 6.778323, 2.31845], [5.8702, 5.083742, 4.6369], [5.8702, 6.778323, 6.95535], [5.8702, 5.083742, 9.2738], [5.8702, 6.778323, 11.59225], [4.40265, 7.625613, 0.0], [4.40265, 9.320194, 2.31845], [4.40265, 7.625613, 4.6369], [4.40265, 9.320194, 6.95535], [4.40265, 7.625613, 9.2738], [4.40265, 9.320194, 11.59225]]}, "relaxed_by_dft_angstrom": {"symbols": ["Ti", "Ti", "Ti", "Ti", "Ti", "Ti", "Ti", "Ti", "Ti", "Ti", "Ti", "Ti", "Ti", "Ti", "Ti", "Ti", "Ti", "Ti", "Ti", "Ti", "Ti", "Ti", "Ti", "Ti", "Ti", "Ti", "Ti", "Ti", "Ti", "Ti", "Ti", "Ti", "Ti", "Ti", "Ti", "Ti", "Ti", "Ti", "Ti", "Ti", "Ti", "Ti", "Ti", "Ti", "Ti", "Ti", "Ti", "Ti", "Ti", "Ti", "Ti", "Ti", "Ti", "Ti", "Ti", "Ti", "Ti", "Ti", "Ti", "Ti", "Ti", "Ti", "Ti", "Ti", "Ti", "Ti", "Ti", "Ti", "Ti", "Ti", "Ti", "Ti", "Ti", "Ti", "Ti", "Ti", "Ti", "Ti", "Ti", "Ti", "Ti", "Ti", "Ti", "Ti", "Ti", "Ti", "Ti", "Ti", "Ti", "Ti", "Ti", "Ti", "Ti", "Ti", "Ti", "Ti"], "cell": [[11.7404, 0.0, 0.0], [-5.8702, 10.167485, 0.0], [0.0, 0.0, 13.9107]], "positions": [[-0.0, -0.0, -0.0], [0.0, 1.694581, 2.31845], [-0.0, -0.0, 4.6369], [0.0, 1.694581, 6.95535], [-0.0, -0.0, 9.2738], [0.0, 1.694581, 11.59225], [-1.46755, 2.541871, -0.0], [-1.46755, 4.236452, 2.31845], [-1.46755, 2.541871, 4.6369], [-1.46755, 4.236452, 6.95535], [-1.46755, 2.541871, 9.2738], [-1.46755, 4.236452, 11.59225], [-2.9351, 5.083742, -0.0], [-2.9351, 6.778323, 2.31845], [-2.9351, 5.083742, 4.6369], [-2.9351, 6.778323, 6.95535], [-2.9351, 5.083742, 9.2738], [-2.9351, 6.778323, 11.59225], [-4.40265, 7.625613, -0.0], [-4.40265, 9.320194, 2.31845], [-4.40265, 7.625613, 4.6369], [-4.40265, 9.320194, 6.95535], [-4.40265, 7.625613, 9.2738], [-4.40265, 9.320194, 11.59225], [2.9351, -0.0, -0.0], [2.9351, 1.694581, 2.31845], [2.9351, -0.0, 4.6369], [2.9351, 1.694581, 6.95535], [2.9351, -0.0, 9.2738], [2.9351, 1.694581, 11.59225], [1.46755, 2.541871, -0.0], [1.46755, 4.236452, 2.31845], [1.46755, 2.541871, 4.6369], [1.46755, 4.236452, 6.95535], [1.46755, 2.541871, 9.2738], [1.46755, 4.236452, 11.59225], [-0.0, 5.083742, -0.0], [-0.0, 6.778323, 2.31845], [-0.0, 5.083742, 4.6369], [-0.0, 6.778323, 6.95535], [-0.0, 5.083742, 9.2738], [-0.0, 6.778323, 11.59225], [-1.46755, 7.625613, -0.0], [-1.46755, 9.320194, 2.31845], [-1.46755, 7.625613, 4.6369], [-1.46755, 9.320194, 6.95535], [-1.46755, 7.625613, 9.2738], [-1.46755, 9.320194, 11.59225], [5.8702, -0.0, -0.0], [5.8702, 1.694581, 2.31845], [5.8702, -0.0, 4.6369], [5.8702, 1.694581, 6.95535], [5.8702, -0.0, 9.2738], [5.8702, 1.694581, 11.59225], [4.40265, 2.541871, -0.0], [4.40265, 4.236452, 2.31845], [4.40265, 2.541871, 4.6369], [4.40265, 4.236452, 6.95535], [4.40265, 2.541871, 9.2738], [4.40265, 4.236452, 11.59225], [2.9351, 5.083742, -0.0], [2.9351, 6.778323, 2.31845], [2.9351, 5.083742, 4.6369], [2.9351, 6.778323, 6.95535], [2.9351, 5.083742, 9.2738], [2.9351, 6.778323, 11.59225], [1.46755, 7.625613, -0.0], [1.46755, 9.320194, 2.31845], [1.46755, 7.625613, 4.6369], [1.46755, 9.320194, 6.95535], [1.46755, 7.625613, 9.2738], [1.46755, 9.320194, 11.59225], [8.8053, -0.0, -0.0], [8.8053, 1.694581, 2.31845], [8.8053, -0.0, 4.6369], [8.8053, 1.694581, 6.95535], [8.8053, -0.0, 9.2738], [8.8053, 1.694581, 11.59225], [7.33775, 2.541871, -0.0], [7.33775, 4.236452, 2.31845], [7.33775, 2.541871, 4.6369], [7.33775, 4.236452, 6.95535], [7.33775, 2.541871, 9.2738], [7.33775, 4.236452, 11.59225], [5.8702, 5.083742, -0.0], [5.8702, 6.778323, 2.31845], [5.8702, 5.083742, 4.6369], [5.8702, 6.778323, 6.95535], [5.8702, 5.083742, 9.2738], [5.8702, 6.778323, 11.59225], [4.40265, 7.625613, -0.0], [4.40265, 9.320194, 2.31845], [4.40265, 7.625613, 4.6369], [4.40265, 9.320194, 6.95535], [4.40265, 7.625613, 9.2738], [4.40265, 9.320194, 11.59225]]}}, {"cell": "grain with one P", "site": "in place of one Ti, 12 neighbours at 2.78–2.86 Å and the next at 4.17", "energy_from_the_grain_eV": 0.0, "k_mesh": [5, 5, 4], "energy_eV": -238675.93856066087, "stress_GPa": [[0.6102, 0.0, -0.0], [0.0, 0.6102, -0.0], [-0.0, -0.0, 0.6053]], "total_site_moment_bohr_magnetons": 0.0, "start_made_by": "relaxation in the learned potential PET-MAD", "start_angstrom": {"symbols": ["P", "Ti", "Ti", "Ti", "Ti", "Ti", "Ti", "Ti", "Ti", "Ti", "Ti", "Ti", "Ti", "Ti", "Ti", "Ti", "Ti", "Ti", "Ti", "Ti", "Ti", "Ti", "Ti", "Ti", "Ti", "Ti", "Ti", "Ti", "Ti", "Ti", "Ti", "Ti", "Ti", "Ti", "Ti", "Ti", "Ti", "Ti", "Ti", "Ti", "Ti", "Ti", "Ti", "Ti", "Ti", "Ti", "Ti", "Ti", "Ti", "Ti", "Ti", "Ti", "Ti", "Ti", "Ti", "Ti", "Ti", "Ti", "Ti", "Ti", "Ti", "Ti", "Ti", "Ti", "Ti", "Ti", "Ti", "Ti", "Ti", "Ti", "Ti", "Ti", "Ti", "Ti", "Ti", "Ti", "Ti", "Ti", "Ti", "Ti", "Ti", "Ti", "Ti", "Ti", "Ti", "Ti", "Ti", "Ti", "Ti", "Ti", "Ti", "Ti", "Ti", "Ti", "Ti", "Ti"], "cell": [[11.7404, 0.0, 0.0], [-5.8702, 10.167485, 0.0], [0.0, 0.0, 13.9107]], "positions": [[0.000944, 0.003896, 0.004883], [0.000944, 1.635926, 2.255204], [0.000944, 0.003896, 4.59128], [0.000944, 1.694245, 6.960233], [0.000944, 0.003896, 9.329186], [0.000944, 1.635926, 11.665262], [-1.471357, 2.468273, 0.004883], [-1.457818, 4.219833, 2.310613], [-1.452084, 2.544458, 4.629855], [-1.466957, 4.239226, 6.960233], [-1.452084, 2.544458, 9.290611], [-1.457818, 4.219833, 11.609854], [-2.929958, 5.090062, 0.004883], [-2.947528, 6.800088, 2.310613], [-2.93485, 5.087238, 4.630312], [-2.935304, 6.782477, 6.960233], [-2.93485, 5.087238, 9.290154], [-2.947528, 6.800088, 11.609854], [-4.471194, 7.664143, 0.004883], [-4.455877, 9.355366, 2.255204], [-4.395579, 7.642741, 4.629855], [-4.405371, 9.326207, 6.960233], [-4.395579, 7.642741, 9.290611], [-4.455877, 9.355366, 11.665262], [2.871307, 0.046758, 0.004883], [2.971572, 1.718989, 2.355721], [2.92765, -0.008026, 4.629855], [2.92848, 1.69411, 6.960233], [2.92765, -0.008026, 9.290611], [2.971572, 1.718989, 11.564746], [1.473245, 2.468273, 0.004883], [1.459706, 4.219833, 2.310613], [1.453972, 2.544458, 4.629855], [1.468845, 4.239226, 6.960233], [1.453972, 2.544458, 9.290611], [1.459706, 4.219833, 11.609854], [0.000944, 5.04788, 0.004883], [0.000944, 6.78222, 2.295002], [0.000944, 5.094259, 4.633256], [0.000944, 6.78222, 6.960233], [0.000944, 5.094259, 9.28721], [0.000944, 6.78222, 11.625465], [-1.501038, 7.649389, 0.004883], [-1.488766, 9.326737, 2.310613], [-1.460873, 7.6262, 4.633256], [-1.467402, 9.324956, 6.960233], [-1.460873, 7.6262, 9.28721], [-1.488766, 9.326737, 11.609854], [5.871144, -0.000951, 0.004883], [5.871144, 1.701508, 2.31912], [5.871144, 0.004698, 4.630312], [5.871144, 1.693522, 6.960233], [5.871144, 0.004698, 9.290154], [5.871144, 1.701508, 11.601346], [4.384059, 2.534489, 0.004883], [4.406219, 4.238833, 2.31912], [4.407015, 2.547743, 4.653787], [4.399303, 4.242826, 6.960233], [4.407015, 2.547743, 9.266679], [4.406219, 4.238833, 11.601346], [2.931847, 5.090062, 0.004883], [2.949416, 6.800088, 2.310613], [2.936738, 5.087238, 4.630312], [2.937192, 6.782477, 6.960233], [2.936738, 5.087238, 9.290154], [2.949416, 6.800088, 11.609854], [1.502927, 7.649389, 0.004883], [1.490655, 9.326737, 2.310613], [1.462761, 7.6262, 4.633256], [1.469291, 9.324956, 6.960233], [1.462761, 7.6262, 9.28721], [1.490655, 9.326737, 11.609854], [8.870981, 0.046758, 0.004883], [8.770716, 1.718989, 2.355721], [8.814639, -0.008026, 4.629855], [8.813808, 1.69411, 6.960233], [8.814639, -0.008026, 9.290611], [8.770716, 1.718989, 11.564746], [7.358229, 2.534489, 0.004883], [7.336069, 4.238833, 2.31912], [7.335273, 2.547743, 4.653787], [7.342986, 4.242826, 6.960233], [7.335273, 2.547743, 9.266679], [7.336069, 4.238833, 11.601346], [5.871144, 5.110195, 0.004883], [5.871144, 6.741195, 2.355721], [5.871144, 5.083688, 4.653787], [5.871144, 6.790953, 6.960233], [5.871144, 5.083688, 9.266679], [5.871144, 6.741195, 11.564746], [4.473082, 7.664143, 0.004883], [4.457765, 9.355366, 2.255204], [4.397467, 7.642741, 4.629855], [4.407259, 9.326207, 6.960233], [4.397467, 7.642741, 9.290611], [4.457765, 9.355366, 11.665262]]}, "relaxed_by_dft_angstrom": {"symbols": ["P", "Ti", "Ti", "Ti", "Ti", "Ti", "Ti", "Ti", "Ti", "Ti", "Ti", "Ti", "Ti", "Ti", "Ti", "Ti", "Ti", "Ti", "Ti", "Ti", "Ti", "Ti", "Ti", "Ti", "Ti", "Ti", "Ti", "Ti", "Ti", "Ti", "Ti", "Ti", "Ti", "Ti", "Ti", "Ti", "Ti", "Ti", "Ti", "Ti", "Ti", "Ti", "Ti", "Ti", "Ti", "Ti", "Ti", "Ti", "Ti", "Ti", "Ti", "Ti", "Ti", "Ti", "Ti", "Ti", "Ti", "Ti", "Ti", "Ti", "Ti", "Ti", "Ti", "Ti", "Ti", "Ti", "Ti", "Ti", "Ti", "Ti", "Ti", "Ti", "Ti", "Ti", "Ti", "Ti", "Ti", "Ti", "Ti", "Ti", "Ti", "Ti", "Ti", "Ti", "Ti", "Ti", "Ti", "Ti", "Ti", "Ti", "Ti", "Ti", "Ti", "Ti", "Ti", "Ti"], "cell": [[11.7404, 0.0, 0.0], [-5.8702, 10.167485, 0.0], [0.0, 0.0, 13.9107]], "positions": [[0.000944, 0.003896, 0.004883], [0.000944, 1.624654, 2.266729], [0.000944, 0.003896, 4.624331], [0.000944, 1.707742, 6.960233], [0.000944, 0.003896, 9.296135], [0.000944, 1.624654, 11.653737], [-1.455652, 2.459563, 0.004883], [-1.456518, 4.218264, 2.306126], [-1.450639, 2.54444, 4.623342], [-1.473947, 4.241248, 6.960233], [-1.450639, 2.54444, 9.297124], [-1.456518, 4.218264, 11.614341], [-2.94103, 5.08367, 0.004883], [-2.948238, 6.801998, 2.306126], [-2.934064, 5.087692, 4.624132], [-2.937047, 6.775412, 6.960233], [-2.934064, 5.087692, 9.296334], [-2.948238, 6.801998, 11.614341], [-4.470884, 7.682098, 0.004883], [-4.465639, 9.361002, 2.266729], [-4.394872, 7.644002, 4.623342], [-4.393682, 9.319458, 6.960233], [-4.394872, 7.644002, 9.297124], [-4.465639, 9.361002, 11.653737], [2.855912, 0.037512, 0.004883], [2.982288, 1.725176, 2.350359], [2.926911, -0.009268, 4.623342], [2.915172, 1.686427, 6.960233], [2.926911, -0.009268, 9.297124], [2.982288, 1.725176, 11.570107], [1.45754, 2.459563, 0.004883], [1.458407, 4.218264, 2.306126], [1.452527, 2.54444, 4.623342], [1.475835, 4.241248, 6.960233], [1.452527, 2.54444, 9.297124], [1.458407, 4.218264, 11.614341], [0.000944, 5.069945, 0.004883], [0.000944, 6.782219, 2.300472], [0.000944, 5.093824, 4.638051], [0.000944, 6.782219, 6.960233], [0.000944, 5.093824, 9.282415], [0.000944, 6.782219, 11.619995], [-1.481929, 7.638357, 0.004883], [-1.490776, 9.326397, 2.306126], [-1.461249, 7.626417, 4.638051], [-1.462156, 9.329998, 6.960233], [-1.461249, 7.626417, 9.282415], [-1.490776, 9.326397, 11.614341], [5.871144, 0.011834, 0.004883], [5.871144, 1.713751, 2.328101], [5.871144, 0.00379, 4.624132], [5.871144, 1.688553, 6.960233], [5.871144, 0.00379, 9.296334], [5.871144, 1.713751, 11.592365], [4.403465, 2.545693, 0.004883], [4.416822, 4.232711, 2.328101], [4.408265, 2.548464, 4.657919], [4.395, 4.24531, 6.960233], [4.408265, 2.548464, 9.262547], [4.416822, 4.232711, 11.592365], [2.942918, 5.08367, 0.004883], [2.950126, 6.801998, 2.306126], [2.935953, 5.087692, 4.624132], [2.938935, 6.775412, 6.960233], [2.935953, 5.087692, 9.296334], [2.950126, 6.801998, 11.614341], [1.483817, 7.638357, 0.004883], [1.492664, 9.326397, 2.306126], [1.463137, 7.626417, 4.638051], [1.464044, 9.329998, 6.960233], [1.463137, 7.626417, 9.282415], [1.492664, 9.326397, 11.614341], [8.886376, 0.037512, 0.004883], [8.76, 1.725176, 2.350359], [8.815377, -0.009268, 4.623342], [8.827116, 1.686427, 6.960233], [8.815377, -0.009268, 9.297124], [8.76, 1.725176, 11.570107], [7.338823, 2.545693, 0.004883], [7.325466, 4.232711, 2.328101], [7.334023, 2.548464, 4.657919], [7.347289, 4.24531, 6.960233], [7.334023, 2.548464, 9.262547], [7.325466, 4.232711, 11.592365], [5.871144, 5.087788, 0.004883], [5.871144, 6.728821, 2.350359], [5.871144, 5.082245, 4.657919], [5.871144, 6.80632, 6.960233], [5.871144, 5.082245, 9.262547], [5.871144, 6.728821, 11.570107], [4.472772, 7.682098, 0.004883], [4.467527, 9.361002, 2.266729], [4.396761, 7.644002, 4.623342], [4.39557, 9.319458, 6.960233], [4.396761, 7.644002, 9.297124], [4.467527, 9.361002, 11.653737]]}}, {"cell": "grain with one P", "site": "interstitial, 6 neighbours at 2.29–2.36 Å and the next at 3.37", "energy_from_the_grain_eV": 0.635, "k_mesh": [5, 5, 4], "energy_eV": -241179.61523135376, "stress_GPa": [[-1.229, -0.0, -0.0], [-0.0, -1.1983, -0.0279], [-0.0, -0.0279, -1.8022]], "total_site_moment_bohr_magnetons": 0.0, "start_made_by": "relaxation in the learned potential PET-MAD", "start_angstrom": {"symbols": ["Ti", "Ti", "Ti", "Ti", "Ti", "Ti", "Ti", "Ti", "Ti", "Ti", "Ti", "Ti", "Ti", "Ti", "Ti", "Ti", "Ti", "Ti", "Ti", "Ti", "Ti", "Ti", "Ti", "Ti", "Ti", "Ti", "Ti", "Ti", "Ti", "Ti", "Ti", "Ti", "Ti", "Ti", "Ti", "Ti", "Ti", "Ti", "Ti", "Ti", "Ti", "Ti", "Ti", "Ti", "Ti", "Ti", "Ti", "Ti", "Ti", "Ti", "Ti", "Ti", "Ti", "Ti", "Ti", "Ti", "Ti", "Ti", "Ti", "Ti", "Ti", "Ti", "Ti", "Ti", "Ti", "Ti", "Ti", "Ti", "Ti", "Ti", "Ti", "Ti", "Ti", "Ti", "Ti", "Ti", "Ti", "Ti", "Ti", "Ti", "Ti", "Ti", "Ti", "Ti", "Ti", "Ti", "Ti", "Ti", "Ti", "Ti", "Ti", "Ti", "Ti", "Ti", "Ti", "Ti", "P"], "cell": [[11.7404, 0.0, 0.0], [-5.8702, 10.167485, 0.0], [0.0, 0.0, 13.9107]], "positions": [[-0.077611, -0.338121, -0.607967], [-0.077611, 2.040482, 2.935923], [0.079143, -0.05156, 4.699885], [0.016497, 1.703991, 6.909308], [0.016497, -0.00163, 9.329348], [0.079143, 1.753921, 11.538771], [-1.233696, 2.257626, 0.247866], [-1.513039, 4.270894, 2.36003], [-1.682212, 2.679445, 4.866036], [-1.467677, 4.293042, 7.046518], [-1.43676, 2.500079, 9.30056], [-1.467572, 4.115918, 11.684783], [-2.909222, 4.956181, 0.034151], [-2.937517, 6.722252, 2.323076], [-2.96647, 5.12501, 4.690396], [-2.927109, 6.784448, 6.994966], [-2.923688, 5.03514, 9.315194], [-2.923758, 6.661601, 11.606754], [-4.394961, 7.509717, -0.021047], [-4.2743, 9.160265, 2.429303], [-4.373337, 7.60211, 4.689344], [-4.398433, 9.329106, 6.998483], [-4.409357, 7.559473, 9.251969], [-4.216183, 9.170762, 11.474344], [2.879489, 0.019349, -0.029416], [2.879489, 1.683012, 2.357372], [2.954463, 0.043183, 4.674609], [2.971741, 1.706552, 6.997023], [2.971741, -0.004191, 9.241633], [2.954463, 1.659178, 11.564047], [1.5959, 2.70958, -0.101348], [1.475239, 4.360128, 2.349003], [1.654017, 2.699084, 4.764311], [1.460843, 4.310373, 6.986687], [1.471767, 2.54074, 9.240172], [1.496863, 4.267736, 11.549312], [0.004792, 5.077048, 0.008872], [0.019796, 6.827743, 2.324491], [-0.036381, 5.011536, 4.644223], [0.003963, 6.796061, 6.956505], [-0.024192, 5.085488, 9.317747], [-0.041352, 6.750642, 11.59685], [-1.517918, 7.608495, 0.001545], [-1.440033, 9.344009, 2.320947], [-1.506224, 7.633982, 4.621939], [-1.447875, 9.305172, 6.941303], [-1.495538, 7.632302, 9.290353], [-1.432015, 9.320337, 11.601269], [5.858063, -0.00853, 0.018382], [5.858063, 1.71089, 2.309574], [5.901883, 0.012193, 4.619956], [5.850439, 1.704475, 6.988848], [5.850439, -0.002114, 9.249808], [5.901883, 1.690168, 11.6187], [4.430167, 2.525837, 0.007008], [4.352282, 4.261351, 2.32641], [4.438185, 2.549509, 4.637387], [4.374662, 4.237544, 6.948302], [4.422325, 2.564674, 9.297353], [4.363976, 4.235864, 11.616717], [2.932683, 5.147594, 0.004879], [2.960978, 6.913665, 2.293805], [2.946442, 5.208245, 4.631901], [2.946512, 6.834705, 6.923462], [2.943091, 5.085398, 9.243689], [2.90373, 6.744835, 11.548259], [1.408129, 7.625653, -0.022151], [1.581777, 9.366581, 2.314732], [1.452455, 7.640269, 4.619754], [1.485897, 9.333191, 6.91727], [1.461288, 7.629582, 9.277801], [1.405072, 9.350597, 11.569388], [8.813823, -0.05347, -0.052963], [8.813823, 1.755831, 2.380918], [8.93091, 0.052226, 4.594093], [8.739908, 1.7077, 7.016119], [8.739908, -0.005339, 9.222536], [8.93091, 1.650135, 11.644562], [7.451977, 2.503264, 0.013224], [7.278329, 4.244193, 2.350107], [7.275272, 2.519249, 4.669267], [7.331488, 4.240264, 6.960855], [7.356097, 2.536655, 9.321386], [7.322655, 4.229576, 11.618901], [5.889996, 5.042103, 0.003464], [5.874992, 6.792798, 2.319084], [5.828848, 5.119204, 4.641805], [5.846008, 6.784357, 6.920909], [5.874163, 5.073784, 9.282151], [5.833819, 6.85831, 11.594432], [4.357161, 7.598952, -0.032075], [4.636504, 9.612219, 2.08009], [4.402628, 7.753928, 4.553872], [4.43344, 9.369767, 6.938095], [4.402523, 7.576804, 9.192138], [4.187988, 9.190401, 11.37262], [0.823237, 0.85118, 1.163978]]}, "relaxed_by_dft_angstrom": {"symbols": ["Ti", "Ti", "Ti", "Ti", "Ti", "Ti", "Ti", "Ti", "Ti", "Ti", "Ti", "Ti", "Ti", "Ti", "Ti", "Ti", "Ti", "Ti", "Ti", "Ti", "Ti", "Ti", "Ti", "Ti", "Ti", "Ti", "Ti", "Ti", "Ti", "Ti", "Ti", "Ti", "Ti", "Ti", "Ti", "Ti", "Ti", "Ti", "Ti", "Ti", "Ti", "Ti", "Ti", "Ti", "Ti", "Ti", "Ti", "Ti", "Ti", "Ti", "Ti", "Ti", "Ti", "Ti", "Ti", "Ti", "Ti", "Ti", "Ti", "Ti", "Ti", "Ti", "Ti", "Ti", "Ti", "Ti", "Ti", "Ti", "Ti", "Ti", "Ti", "Ti", "Ti", "Ti", "Ti", "Ti", "Ti", "Ti", "Ti", "Ti", "Ti", "Ti", "Ti", "Ti", "Ti", "Ti", "Ti", "Ti", "Ti", "Ti", "Ti", "Ti", "Ti", "Ti", "Ti", "Ti", "P"], "cell": [[11.7404, 0.0, 0.0], [-5.8702, 10.167485, 0.0], [0.0, 0.0, 13.9107]], "positions": [[-0.158843, -0.121687, -0.321267], [-0.158843, 1.824047, 2.649223], [-0.016041, -0.041697, 4.679534], [0.009191, 1.687306, 6.970441], [0.009191, 0.015054, 9.268214], [-0.016041, 1.744057, 11.559122], [-1.42123, 2.515832, 0.045749], [-1.519593, 4.257521, 2.348807], [-1.572989, 2.613282, 4.75644], [-1.469453, 4.265795, 7.002001], [-1.459187, 2.542343, 9.271571], [-1.465942, 4.226144, 11.607607], [-2.938364, 5.079731, 0.00671], [-2.944867, 6.744083, 2.33875], [-2.927454, 5.106255, 4.68595], [-2.922789, 6.785489, 6.997599], [-2.941452, 5.083405, 9.291379], [-2.936065, 6.775524, 11.602511], [-4.400825, 7.638459, 0.006724], [-4.347973, 9.174145, 2.558955], [-4.393202, 7.540517, 4.72246], [-4.404326, 9.322635, 6.994322], [-4.413118, 7.625308, 9.276841], [-4.35267, 9.289862, 11.557511], [3.042587, -0.026306, -0.143115], [3.042587, 1.728667, 2.471071], [2.982217, -0.000796, 4.69115], [2.949473, 1.706795, 6.996678], [2.949473, -0.004435, 9.241978], [2.982217, 1.703156, 11.547505], [1.522227, 2.695701, -0.230999], [1.469375, 4.231387, 2.321232], [1.51753, 2.579984, 4.681144], [1.457082, 4.244538, 6.961814], [1.465874, 2.547211, 9.244334], [1.476998, 4.329328, 11.516195], [-0.001178, 5.106463, -0.01898], [0.01126, 6.775307, 2.327427], [-0.004849, 5.053812, 4.634214], [0.007421, 6.782414, 6.944122], [-0.010242, 5.103473, 9.263645], [-0.023269, 6.781634, 11.56978], [-1.452824, 7.627659, -0.010495], [-1.444407, 9.313996, 2.343424], [-1.483134, 7.619335, 4.637004], [-1.449613, 9.313315, 6.955987], [-1.466907, 7.626303, 9.263609], [-1.41904, 9.308165, 11.546296], [5.893304, -0.013801, -0.005315], [5.893304, 1.716161, 2.333271], [5.888279, 0.010814, 4.639672], [5.87335, 1.694704, 6.985984], [5.87335, 0.007657, 9.252671], [5.888279, 1.691546, 11.598983], [4.425793, 2.55585, -0.015469], [4.417376, 4.242187, 2.33845], [4.45116, 2.561681, 4.692359], [4.403293, 4.243543, 6.975046], [4.420587, 2.556531, 9.282668], [4.387066, 4.250511, 11.601652], [2.925333, 5.125762, -0.010794], [2.931836, 6.790115, 2.321246], [2.934135, 5.094322, 4.636144], [2.928748, 6.786441, 6.947276], [2.947411, 5.084357, 9.241056], [2.942746, 6.763591, 11.552705], [1.458605, 7.626566, -0.028116], [1.491459, 9.313307, 2.326202], [1.465313, 7.627799, 4.629123], [1.478112, 9.314526, 6.944903], [1.467363, 7.628896, 9.27766], [1.454295, 9.342033, 11.562956], [8.777281, -0.020601, -0.024465], [8.777281, 1.722961, 2.352421], [8.843608, 0.020989, 4.635923], [8.780213, 1.690026, 6.988821], [8.780213, 0.012335, 9.249834], [8.843608, 1.681372, 11.602733], [7.361659, 2.556539, 0.001753], [7.328805, 4.24328, 2.356072], [7.324495, 2.527812, 4.6757], [7.337563, 4.240949, 6.960996], [7.348312, 2.55532, 9.293752], [7.335513, 4.242047, 11.609533], [5.88146, 5.094539, 0.000528], [5.869022, 6.763383, 2.346936], [5.846931, 5.088212, 4.668875], [5.859958, 6.766373, 6.97501], [5.877621, 5.087432, 9.294534], [5.865351, 6.816034, 11.604442], [4.350607, 7.612325, -0.020851], [4.44897, 9.354014, 2.282207], [4.404258, 7.643702, 4.631049], [4.411013, 9.327502, 6.967085], [4.400747, 7.604051, 9.236655], [4.297211, 9.256564, 11.482215], [1.290471, 0.85118, 1.163978]]}}, {"cell": "close-packed stack, pure, with no fault", "k_mesh": [15, 15, 6], "energy_eV": -60104.81700104462, "stress_GPa": [[-0.0911, -0.0, 0.0], [-0.0, -0.0911, 0.0], [0.0, 0.0, -0.0926]], "total_site_moment_bohr_magnetons": 0.0, "start_made_by": "the ideal lattice", "start_angstrom": {"symbols": ["Ti", "Ti", "Ti", "Ti", "Ti", "Ti", "Ti", "Ti", "Ti", "Ti", "Ti", "Ti", "Ti", "Ti", "Ti", "Ti", "Ti", "Ti", "Ti", "Ti", "Ti", "Ti", "Ti", "Ti"], "cell": [[5.87, 0.0, 0.0], [2.935, 5.083569, 0.0], [0.0, 0.0, 13.911]], "positions": [[0.0, 0.0, 0.0], [7.3375, 4.236308, 2.3185], [1.4675, 2.541785, 0.0], [5.87, 1.694523, 2.3185], [2.935, 0.0, 0.0], [4.4025, 4.236308, 2.3185], [4.4025, 2.541785, 0.0], [2.935, 1.694523, 2.3185], [0.0, 0.0, 4.637], [7.3375, 4.236308, 6.9555], [1.4675, 2.541785, 4.637], [5.87, 1.694523, 6.9555], [2.935, 0.0, 4.637], [4.4025, 4.236308, 6.9555], [4.4025, 2.541785, 4.637], [2.935, 1.694523, 6.9555], [0.0, 0.0, 9.274], [7.3375, 4.236308, 11.5925], [1.4675, 2.541785, 9.274], [5.87, 1.694523, 11.5925], [2.935, 0.0, 9.274], [4.4025, 4.236308, 11.5925], [4.4025, 2.541785, 9.274], [2.935, 1.694523, 11.5925]]}, "relaxed_by_dft_angstrom": {"symbols": ["Ti", "Ti", "Ti", "Ti", "Ti", "Ti", "Ti", "Ti", "Ti", "Ti", "Ti", "Ti", "Ti", "Ti", "Ti", "Ti", "Ti", "Ti", "Ti", "Ti", "Ti", "Ti", "Ti", "Ti"], "cell": [[5.87, 0.0, 0.0], [2.935, 5.083569, 0.0], [0.0, 0.0, 13.911]], "positions": [[-0.0, 0.0, 0.0], [7.3375, 4.236308, 2.3185], [1.4675, 2.541785, 0.0], [5.87, 1.694523, 2.3185], [2.935, 0.0, 0.0], [4.4025, 4.236308, 2.3185], [4.4025, 2.541785, 0.0], [2.935, 1.694523, 2.3185], [-0.0, 0.0, 4.637], [7.3375, 4.236308, 6.9555], [1.4675, 2.541785, 4.637], [5.87, 1.694523, 6.9555], [2.935, 0.0, 4.637], [4.4025, 4.236308, 6.9555], [4.4025, 2.541785, 4.637], [2.935, 1.694523, 6.9555], [-0.0, 0.0, 9.274], [7.3375, 4.236308, 11.5925], [1.4675, 2.541785, 9.274], [5.87, 1.694523, 11.5925], [2.935, 0.0, 9.274], [4.4025, 4.236308, 11.5925], [4.4025, 2.541785, 9.274], [2.935, 1.694523, 11.5925]]}}, {"cell": "close-packed stack, pure, with a fault", "k_mesh": [15, 15, 6], "energy_eV": -60104.166062664975, "stress_GPa": [[0.0061, 0.0, -0.0003], [0.0, 0.0061, 0.0002], [-0.0003, 0.0002, -1.2946]], "total_site_moment_bohr_magnetons": 0.0, "start_made_by": "the ideal lattice", "start_angstrom": {"symbols": ["Ti", "Ti", "Ti", "Ti", "Ti", "Ti", "Ti", "Ti", "Ti", "Ti", "Ti", "Ti", "Ti", "Ti", "Ti", "Ti", "Ti", "Ti", "Ti", "Ti", "Ti", "Ti", "Ti", "Ti"], "cell": [[5.87, 0.0, 0.0], [2.935, 5.083569, 0.0], [-1.4675, 0.847262, 13.911]], "positions": [[0.0, 0.0, 0.0], [7.3375, 4.236308, 2.3185], [1.4675, 2.541785, 0.0], [5.87, 1.694523, 2.3185], [2.935, 0.0, 0.0], [4.4025, 4.236308, 2.3185], [4.4025, 2.541785, 0.0], [2.935, 1.694523, 2.3185], [2.935, 5.083569, 4.637], [1.4675, 4.236308, 6.9555], [1.4675, 2.541785, 4.637], [-0.0, 1.694523, 6.9555], [5.87, 5.083569, 4.637], [4.4025, 4.236308, 6.9555], [4.4025, 2.541785, 4.637], [2.935, 1.694523, 6.9555], [2.935, 5.083569, 9.274], [1.4675, 4.236308, 11.5925], [1.4675, 2.541785, 9.274], [-0.0, 1.694523, 11.5925], [5.87, 5.083569, 9.274], [4.4025, 4.236308, 11.5925], [4.4025, 2.541785, 9.274], [2.935, 1.694523, 11.5925]]}, "relaxed_by_dft_angstrom": {"symbols": ["Ti", "Ti", "Ti", "Ti", "Ti", "Ti", "Ti", "Ti", "Ti", "Ti", "Ti", "Ti", "Ti", "Ti", "Ti", "Ti", "Ti", "Ti", "Ti", "Ti", "Ti", "Ti", "Ti", "Ti"], "cell": [[5.87, 0.0, 0.0], [2.935, 5.083569, 0.0], [-1.4675, 0.847262, 13.911]], "positions": [[0.000113, -6.5e-05, 0.008602], [7.337815, 4.236126, 2.331054], [1.467613, 2.541719, 0.008602], [5.870315, 1.694342, 2.331054], [2.935113, -6.5e-05, 0.008602], [4.402815, 4.236126, 2.331054], [4.402613, 2.541719, 0.008602], [2.935315, 1.694342, 2.331054], [2.935317, 5.083386, 4.650367], [1.467183, 4.236491, 6.942133], [1.467817, 2.541601, 4.650367], [-0.000317, 1.694707, 6.942133], [5.870317, 5.083386, 4.650367], [4.402183, 4.236491, 6.942133], [4.402817, 2.541601, 4.650367], [2.934683, 1.694707, 6.942133], [2.934685, 5.083751, 9.261446], [1.467387, 4.236373, 11.583898], [1.467185, 2.541966, 9.261446], [-0.000113, 1.694589, 11.583898], [5.869685, 5.083751, 9.261446], [4.402387, 4.236373, 11.583898], [4.402185, 2.541966, 9.261446], [2.934887, 1.694589, 11.583898]]}}, {"cell": "close-packed stack, one P, with no fault", "k_mesh": [15, 15, 6], "energy_eV": -58361.450592221016, "stress_GPa": [[-0.047, 0.0, -0.0], [0.0, -0.047, -0.0], [-0.0, -0.0, -0.4259]], "total_site_moment_bohr_magnetons": 0.0, "start_made_by": "the ideal lattice", "start_angstrom": {"symbols": ["P", "Ti", "Ti", "Ti", "Ti", "Ti", "Ti", "Ti", "Ti", "Ti", "Ti", "Ti", "Ti", "Ti", "Ti", "Ti", "Ti", "Ti", "Ti", "Ti", "Ti", "Ti", "Ti", "Ti"], "cell": [[5.824, 0.0, 0.0], [2.912, 5.043732, 0.0], [0.0, 0.0, 13.8]], "positions": [[0.0, 0.0, 0.0], [7.28, 4.20311, 2.3], [1.456, 2.521866, 0.0], [5.824, 1.681244, 2.3], [2.912, 0.0, 0.0], [4.368, 4.20311, 2.3], [4.368, 2.521866, 0.0], [2.912, 1.681244, 2.3], [0.0, 0.0, 4.6], [7.28, 4.20311, 6.9], [1.456, 2.521866, 4.6], [5.824, 1.681244, 6.9], [2.912, 0.0, 4.6], [4.368, 4.20311, 6.9], [4.368, 2.521866, 4.6], [2.912, 1.681244, 6.9], [0.0, 0.0, 9.2], [7.28, 4.20311, 11.5], [1.456, 2.521866, 9.2], [5.824, 1.681244, 11.5], [2.912, 0.0, 9.2], [4.368, 4.20311, 11.5], [4.368, 2.521866, 9.2], [2.912, 1.681244, 11.5]]}, "relaxed_by_dft_angstrom": {"symbols": ["P", "Ti", "Ti", "Ti", "Ti", "Ti", "Ti", "Ti", "Ti", "Ti", "Ti", "Ti", "Ti", "Ti", "Ti", "Ti", "Ti", "Ti", "Ti", "Ti", "Ti", "Ti", "Ti", "Ti"], "cell": [[5.824, 0.0, 0.0], [2.912, 5.043732, 0.0], [0.0, 0.0, 13.8]], "positions": [[0.0, -0.0, -0.0], [7.309098, 4.21991, 2.210886], [1.503966, 2.494173, 0.0], [5.824, 1.647644, 2.210886], [2.912, 0.055386, 0.0], [4.338902, 4.21991, 2.210886], [4.320034, 2.494173, 0.0], [2.912, 1.681244, 2.388604], [0.0, -0.0, 4.514617], [7.288887, 4.208241, 6.9], [1.431215, 2.536176, 4.58068], [5.824, 1.670983, 6.9], [2.912, -0.02862, 4.58068], [4.359113, 4.208241, 6.9], [4.392785, 2.536176, 4.58068], [2.912, 1.681244, 6.9], [0.0, -0.0, 9.285383], [7.309098, 4.21991, 11.589114], [1.431215, 2.536176, 9.21932], [5.824, 1.647644, 11.589114], [2.912, -0.02862, 9.21932], [4.338902, 4.21991, 11.589114], [4.392785, 2.536176, 9.21932], [2.912, 1.681244, 11.411396]]}}, {"cell": "close-packed stack, one P in layer 1 from a fault", "k_mesh": [15, 15, 6], "energy_eV": -58361.21691200595, "stress_GPa": [[0.5758, 0.0283, -0.0137], [0.0283, 0.6084, 0.0079], [-0.0137, 0.0079, -1.7321]], "total_site_moment_bohr_magnetons": 0.0, "start_made_by": "the ideal lattice", "start_angstrom": {"symbols": ["P", "Ti", "Ti", "Ti", "Ti", "Ti", "Ti", "Ti", "Ti", "Ti", "Ti", "Ti", "Ti", "Ti", "Ti", "Ti", "Ti", "Ti", "Ti", "Ti", "Ti", "Ti", "Ti", "Ti"], "cell": [[5.824, 0.0, 0.0], [2.912, 5.043732, 0.0], [-1.456, 0.840622, 13.8]], "positions": [[0.0, 0.0, 0.0], [7.28, 4.20311, 2.3], [1.456, 2.521866, 0.0], [5.824, 1.681244, 2.3], [2.912, 0.0, 0.0], [4.368, 4.20311, 2.3], [4.368, 2.521866, 0.0], [2.912, 1.681244, 2.3], [2.912, 5.043732, 4.6], [1.456, 4.20311, 6.9], [1.456, 2.521866, 4.6], [-0.0, 1.681244, 6.9], [5.824, 5.043732, 4.6], [4.368, 4.20311, 6.9], [4.368, 2.521866, 4.6], [2.912, 1.681244, 6.9], [2.912, 5.043732, 9.2], [1.456, 4.20311, 11.5], [1.456, 2.521866, 9.2], [-0.0, 1.681244, 11.5], [5.824, 5.043732, 9.2], [4.368, 4.20311, 11.5], [4.368, 2.521866, 9.2], [2.912, 1.681244, 11.5]]}, "relaxed_by_dft_angstrom": {"symbols": ["P", "Ti", "Ti", "Ti", "Ti", "Ti", "Ti", "Ti", "Ti", "Ti", "Ti", "Ti", "Ti", "Ti", "Ti", "Ti", "Ti", "Ti", "Ti", "Ti", "Ti", "Ti", "Ti", "Ti"], "cell": [[5.824, 0.0, 0.0], [2.912, 5.043732, 0.0], [-1.456, 0.840622, 13.8]], "positions": [[-0.000534, 0.000308, -0.021765], [7.31933, 4.225007, 2.215438], [1.470895, 2.513266, 0.026502], [5.824701, 1.636235, 2.215438], [2.91145, 0.013482, 0.024334], [4.32482, 4.22804, 2.205847], [4.356049, 2.515601, 0.024334], [2.910322, 1.682213, 2.422518], [2.911981, 5.043743, 4.52055], [1.461845, 4.201725, 6.888265], [1.434493, 2.534283, 4.609677], [0.004122, 1.676875, 6.888265], [5.82481, 5.018477, 4.592885], [4.362991, 4.206002, 6.842068], [4.390276, 2.533792, 4.592885], [2.906479, 1.684431, 6.923731], [2.889471, 5.056739, 9.196734], [1.456305, 4.233695, 11.586241], [1.457407, 2.521054, 9.297847], [-0.026335, 1.665688, 11.586241], [5.850306, 5.05936, 9.204767], [4.367077, 4.203643, 11.35778], [4.367619, 2.491271, 9.204767], [2.936121, 1.667318, 11.594651]]}}, {"cell": "close-packed stack, one P in layer 2 from a fault", "k_mesh": [15, 15, 6], "energy_eV": -58361.10955261963, "stress_GPa": [[0.1624, 0.0037, 0.0005], [0.0037, 0.1667, -0.0003], [0.0005, -0.0003, -1.2987]], "total_site_moment_bohr_magnetons": 0.0, "start_made_by": "the ideal lattice", "start_angstrom": {"symbols": ["Ti", "P", "Ti", "Ti", "Ti", "Ti", "Ti", "Ti", "Ti", "Ti", "Ti", "Ti", "Ti", "Ti", "Ti", "Ti", "Ti", "Ti", "Ti", "Ti", "Ti", "Ti", "Ti", "Ti"], "cell": [[5.824, 0.0, 0.0], [2.912, 5.043732, 0.0], [-1.456, 0.840622, 13.8]], "positions": [[0.0, 0.0, 0.0], [7.28, 4.20311, 2.3], [1.456, 2.521866, 0.0], [5.824, 1.681244, 2.3], [2.912, 0.0, 0.0], [4.368, 4.20311, 2.3], [4.368, 2.521866, 0.0], [2.912, 1.681244, 2.3], [2.912, 5.043732, 4.6], [1.456, 4.20311, 6.9], [1.456, 2.521866, 4.6], [-0.0, 1.681244, 6.9], [5.824, 5.043732, 4.6], [4.368, 4.20311, 6.9], [4.368, 2.521866, 4.6], [2.912, 1.681244, 6.9], [2.912, 5.043732, 9.2], [1.456, 4.20311, 11.5], [1.456, 2.521866, 9.2], [-0.0, 1.681244, 11.5], [5.824, 5.043732, 9.2], [4.368, 4.20311, 11.5], [4.368, 2.521866, 9.2], [2.912, 1.681244, 11.5]]}, "relaxed_by_dft_angstrom": {"symbols": ["Ti", "P", "Ti", "Ti", "Ti", "Ti", "Ti", "Ti", "Ti", "Ti", "Ti", "Ti", "Ti", "Ti", "Ti", "Ti", "Ti", "Ti", "Ti", "Ti", "Ti", "Ti", "Ti", "Ti"], "cell": [[5.824, 0.0, 0.0], [2.912, 5.043732, 0.0], [-1.456, 0.840622, 13.8]], "positions": [[-0.031022, -0.017786, 0.102582], [7.281874, 4.202028, 2.287582], [1.455892, 2.557624, 0.102582], [5.772552, 1.710948, 2.321447], [2.943763, -0.018338, 0.101476], [4.368748, 4.143005, 2.317997], [4.36616, 2.522928, -0.094476], [2.964426, 1.710649, 2.317997], [2.874778, 5.024905, 4.514181], [1.457928, 4.201997, 6.797023], [1.453693, 2.563515, 4.514181], [0.024326, 1.667199, 6.887306], [5.859693, 5.023125, 4.506812], [4.363437, 4.228133, 6.865312], [4.369288, 2.521122, 4.691826], [2.888048, 1.672684, 6.865312], [2.906749, 5.050711, 9.191944], [1.428901, 4.218755, 11.498616], [1.447331, 2.522925, 9.191944], [0.000258, 1.681095, 11.63499], [5.826619, 5.04222, 9.153569], [4.393733, 4.214372, 11.506358], [4.379712, 2.515104, 9.217079], [2.915114, 1.653328, 11.506358]]}}, {"cell": "close-packed stack, one P in layer 3 from a fault", "k_mesh": [15, 15, 6], "energy_eV": -58360.872391088466, "stress_GPa": [[0.1408, 0.0287, -0.0095], [0.0287, 0.1739, 0.0055], [-0.0095, 0.0055, -1.6521]], "total_site_moment_bohr_magnetons": 0.0, "start_made_by": "the ideal lattice", "start_angstrom": {"symbols": ["Ti", "Ti", "Ti", "Ti", "Ti", "Ti", "Ti", "Ti", "P", "Ti", "Ti", "Ti", "Ti", "Ti", "Ti", "Ti", "Ti", "Ti", "Ti", "Ti", "Ti", "Ti", "Ti", "Ti"], "cell": [[5.824, 0.0, 0.0], [2.912, 5.043732, 0.0], [-1.456, 0.840622, 13.8]], "positions": [[0.0, 0.0, 0.0], [7.28, 4.20311, 2.3], [1.456, 2.521866, 0.0], [5.824, 1.681244, 2.3], [2.912, 0.0, 0.0], [4.368, 4.20311, 2.3], [4.368, 2.521866, 0.0], [2.912, 1.681244, 2.3], [2.912, 5.043732, 4.6], [1.456, 4.20311, 6.9], [1.456, 2.521866, 4.6], [-0.0, 1.681244, 6.9], [5.824, 5.043732, 4.6], [4.368, 4.20311, 6.9], [4.368, 2.521866, 4.6], [2.912, 1.681244, 6.9], [2.912, 5.043732, 9.2], [1.456, 4.20311, 11.5], [1.456, 2.521866, 9.2], [-0.0, 1.681244, 11.5], [5.824, 5.043732, 9.2], [4.368, 4.20311, 11.5], [4.368, 2.521866, 9.2], [2.912, 1.681244, 11.5]]}, "relaxed_by_dft_angstrom": {"symbols": ["Ti", "Ti", "Ti", "Ti", "Ti", "Ti", "Ti", "Ti", "P", "Ti", "Ti", "Ti", "Ti", "Ti", "Ti", "Ti", "Ti", "Ti", "Ti", "Ti", "Ti", "Ti", "Ti", "Ti"], "cell": [[5.824, 0.0, 0.0], [2.912, 5.043732, 0.0], [-1.456, 0.840622, 13.8]], "positions": [[0.001674, -0.000966, 0.111883], [7.312742, 4.21883, 2.403169], [1.434596, 2.534224, 0.01444], [5.826757, 1.645029, 2.403169], [2.913051, -0.027984, 0.021172], [4.334061, 4.222705, 2.406797], [4.39276, 2.534948, 0.021172], [2.908142, 1.683472, 2.216799], [2.904913, 5.047824, 4.601965], [1.487084, 4.217687, 6.800848], [1.506881, 2.49249, 4.610465], [0.002917, 1.647036, 6.800848], [5.827728, 5.098372, 4.609158], [4.333945, 4.222772, 6.789512], [4.322545, 2.491317, 4.609158], [2.907743, 1.683702, 6.982901], [2.907957, 5.046066, 9.09875], [1.461785, 4.216562, 11.496093], [1.428605, 2.537683, 9.185506], [-0.008758, 1.669508, 11.496093], [5.829026, 5.017143, 9.169694], [4.362527, 4.20627, 11.449956], [4.39354, 2.530808, 9.169694], [2.919781, 1.676752, 11.530758]]}}], "run_times": ["r²SCAN lattice constants in the DFT code (2 atoms): 86 s on 16 vCPUs (Intel Xeon).", "r²SCAN equation of state in the DFT code (2 atoms): 23 s on 16 vCPUs (Intel Xeon).", "vibrations with the learned potential PET-MAD (96 atoms): 45 s on 16 vCPUs (AMD EPYC).", "search for sites, and vibrations, with the learned potential PET-MAD (96 atoms): 208 s on 16 vCPUs (AMD EPYC).", "r²SCAN relaxation, 4 runs (24 to 96 atoms): 23 to 488 s each on 16 vCPUs (AMD EPYC).", "r²SCAN relaxation, 5 runs (24 to 97 atoms): 325 to 1,443 s each on 60 vCPUs (AMD EPYC, Intel Xeon).", "search for states of lower symmetry with the learned potential PET-MAD (24 atoms): 28 s on 16 vCPUs (AMD EPYC)."]}